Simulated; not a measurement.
{"formula": "Sn3TeSeS", "space_group": "P2_1/m", "property": "electric field gradients and quadrupole couplings", "method": {"name": "r²SCAN+rVV10", "program": "dft", "known_error": "In our tests on 74 crystals, 83 quadrupole couplings of various elements lay typically 10% from the measured ones, and within 25% four times in five, though small ones can be far off."}, "notes": ["The gradients are for atoms at rest. Vzz is the tensor's principal value of largest size. A coupling is the size of eQVzz/h, for the isotope's tabulated quadrupole moment Q (Stone, IAEA, INDC(NDS)-0833, 2021). A site's number counts its element's sites in the structure's order.", "Spin–orbit coupling is left out, which can move the gradients at and beside Sn and Te. In our tests it moved some heavy elements' by next to nothing, and Bi's in Bi₂Se₃ by over half."], "caution": "The crystal's structure or ground state is in some doubt; see the notes after the results.", "structure": {"cell": {"a": 8.571, "b": 4.185, "c": 9.903, "beta": 106.61}, "sites": [["Sn", "2e", 0.0357, 0.25, 0.2821], ["Sn", "2e", 0.2833, 0.25, 0.9641], ["Sn", "2e", 0.5888, 0.25, 0.4051], ["Te", "2e", 0.7488, 0.25, 0.7776], ["Se", "2e", 0.1882, 0.25, 0.5662], ["S", "2e", 0.5789, 0.25, 0.137]], "relaxed_in": "r²SCAN+rVV10", "starting_structure": "a calculated one from the Alexandria database"}, "values": {"sites": {"Sn1": {"Vzz_1e21_V_per_m2": -10.0, "asymmetry": 0.24}, "Sn2": {"Vzz_1e21_V_per_m2": -13.0, "asymmetry": 0.26}, "Sn3": {"Vzz_1e21_V_per_m2": -9.54, "asymmetry": 0.51}, "Te": {"Vzz_1e21_V_per_m2": -17.5, "asymmetry": 0.1}, "Se": {"Vzz_1e21_V_per_m2": -5.7, "asymmetry": 0.09}, "S": {"Vzz_1e21_V_per_m2": -2.1, "asymmetry": 0.36, "Vzz_axis": "along b", "isotope": "33S", "quadrupole_coupling_size_MHz": 3.52, "highest_NQR_line_MHz": 1.8}}}, "ground_state": {"method": "r²SCAN+rVV10", "program": "dft", "energy_above_hull_meV_per_atom": 41, "magnetic_order": "none"}, "notes_on_the_results": {"notes": ["By Löwdin's projections, S's p orbital along the axis of Vzz holds 1.58 electrons, and the two across it 1.50 each on average. These counts move charge from anions to cations, so they compare only between sites with like neighbours, and to about 0.03 electron. In our tests an imbalance of under 0.2 electron followed the gradient poorly.", "The remaining notes are on the crystal's structure and ground state.", "In r²SCAN+rVV10, a gap as narrow as this crystal's is often half the real one, or less."]}, "run_times": {"this_property": ["r²SCAN+rVV10 single point with electric field gradients (12 atoms, 120 k-points): 13 s on 16 vCPUs (AMD EPYC).", "r²SCAN+rVV10 single point (12 atoms, 120 k-points): 17 s on 16 vCPUs (AMD EPYC).", "Together these used 8.0 vCPU-minutes."]}}